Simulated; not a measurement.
{"formula": "LaSc(PO4)2", "space_group": "P-3m1", "property": "elastic stiffness", "method": {"name": "r²SCAN, from the stresses under strains of about 1% with the atoms relaxed, at 0 K", "program": "dft", "known_error": "In our tests of r²SCAN on semiconductors and insulators without moments, the bulk modulus was typically 6% from the measured one (167 crystals), and the shear modulus 4%, mostly too high (57)."}, "notes": ["The constants are the independent ones, in Voigt's notation, with x along a and y in the plane of a and b.", "The first three moduli are a polycrystal's, as Hill's means of Reuss's and Voigt's bounds, and they give the sound speeds and the Debye temperature. The hydrostatic bulk modulus is a single crystal's, in the limit of zero pressure. The minimum conductivity is Cahill's estimate of what vibrations alone would carry in the same solid fully disordered, at high temperature, and isn't the crystal's.", "An elastically stable crystal can still have unstable vibrations.", "The remaining notes are on the crystal's structure and ground state.", "The gap in r²SCAN is typically 20 to 30% too narrow, by our tests."], "structure": {"cell": {"a": 5.171, "c": 6.928}, "sites": [["La", "1a", 0, 0, 0], ["Sc", "1b", 0, 0, 0.5], ["P", "2d", "1/3", "2/3", 0.2259], ["O", "2d", "1/3", "2/3", 0.0059], ["O", "6i", 0.1715, 0.8285, 0.2994]], "relaxed_in": "r²SCAN", "starting_structure": "a calculated one from the Alexandria database"}, "values": {"bulk_modulus_GPa": 120, "shear_modulus_GPa": 53.1, "young_modulus_GPa": 139, "poisson_ratio": 0.31, "elastically_stable": true, "elastic_constants_GPa": {"C11": 215, "C12": 105, "C13": 67.6, "C33": 183, "C44": 59.2, "C14": 28.1}, "density_g_per_cm3": 3.87, "hydrostatic_bulk_modulus_GPa": 119, "bulk_modulus_bounds_GPa": [119, 122], "shear_modulus_bounds_GPa": [46.6, 59.5], "universal_anisotropy_index": 1.4, "bulk_over_shear_modulus": 2.27, "young_moduli_along_x_y_z_GPa": [127, 127, 154], "linear_compressibilities_along_x_y_z_per_TPa": [2.33, 2.33, 3.74], "longitudinal_sound_speed_km_per_s": 7.03, "transverse_sound_speed_km_per_s": 3.7, "mean_sound_speed_km_per_s": 4.14, "debye_temperature_K": 519, "minimum_lattice_thermal_conductivity_W_per_m_K": 1.4}, "ground_state": {"method": "r²SCAN", "program": "dft", "energy_above_hull_meV_per_atom": 62, "magnetic_order": "none"}, "run_times": {"this_property": ["r²SCAN relaxation in a fixed cell for the elastic constants, 4 runs (12 atoms, 144 k-points): from 10 s (5 steps) to 12 s (6 steps) on 16 vCPUs (AMD EPYC), summing to 45 s.", "r²SCAN relaxation in a fixed cell for the elastic constants (12 atoms, 144 k-points, 2 steps): 10 s on 4 vCPUs (AMD EPYC).", "Together these used 13 vCPU-minutes."]}}